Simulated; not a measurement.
{"formula": "AgAuZn3", "space_group": "Cmcm", "property": "optical response and colour of a metal", "method": {"name": "r²SCAN", "program": "dft", "known_error": "In our tests on 21 metals, its reflectance near 633 nm missed the measured one by 4 percentage points in the median, but by 19 to 28 in copper, TiN and AuAl₂, and in an earlier test by 38 in VN."}, "notes": ["The spectrum is that of independent particles, without local fields or spin–orbit coupling. The free electrons' damping isn't calculated, but taken as 0.1 eV. The transitions between bands are smeared by 0.1 eV, and their lifetimes, which would smooth peaks and dips, are left out.", "A reflectance is a flat surface's at normal incidence, and the colour is that of its mirror reflection in daylight. They and ε are means over polarisations. The film is free-standing and has that mean ε, and the sunlight is AM1.5G. The sphere is far smaller than the wavelength, and a value for a range is a mean over photon energy.", "r²SCAN puts the filled d bands of Ag and Au too high, so any transitions from them begin too low, in a true metal by some tenths of an eV.", "The lowest plasmon is taken as the first energy at which ε₁ rises through zero with an ε₂ under 2, or under 5 if that zero is sharp. The strongest peak of energy loss can lie far higher. Over 8 eV ε₁ often grazes zero, so the plasmon can be many eV wide, and another zero could have counted. Its energy hasn't been tested against measurement."], "values": {"unscreened_plasma_energy_of_free_electrons_eV": 6.21, "least_unscreened_plasma_energy_over_polarisations_eV": 5.56, "polarisation_of_plasmon_and_onset": "along c", "lowest_plasmon_eV": 8.47, "interband_onset_eV": null, "reflectance_percent": {"450 nm": 73, "550 nm": 72, "633 nm": 73, "650 nm": 74}, "permittivity_at_633_nm": {"ε1": -18, "ε2": 20}, "interband_ε2": {"0.5 eV": 63, "0.75 eV": 73, "1 eV": 65, "1.25 eV": 49, "1.5 eV": 36, "2 eV": 19, "3 eV": 8.7, "5 eV": 3.8}, "plasmonic_quality_−ε1/ε2_at_633_nm": 0.92, "colour_CIELAB": {"L*": 88, "a*": 0, "b*": -1, "C*": 1}, "sunlight_absorbed_by_an_opaque_piece_percent": 24, "daylight_through_a_10_nm_film_percent": 19, "width_of_hyperbolic_range_eV": 0.0, "absorption_of_a_small_sphere_in_water_um2_per_um3": {"400 to 700 nm": 12, "700 to 1350 nm": 2.6}, "mean_interband_ε2_from_800_to_2500_nm": 58}, "structure": {"cell": {"a": 5.155, "b": 12.988, "c": 4.863}, "sites": [["Ag", "4c", 0, 0.4409, 0.25], ["Au", "4c", 0, 0.8208, 0.25], ["Zn", "4a", 0, 0, 0], ["Zn", "8g", 0.2459, 0.6512, 0.25]], "relaxed_in": "r²SCAN", "starting_structure": "a calculated one from the Alexandria database"}, "ground_state": {"method": "r²SCAN", "program": "dft", "energy_above_hull_meV_per_atom": 65, "magnetic_order": "none"}, "notes_on_the_results": {"notes": ["The free electrons' plasma energy is 6.21 eV (5.6 along a, 6.4 along b and 6.6 along c). The plasmon is given for light polarised along c, where the crystal conducts best. With the transitions between bands, the lowest plasmon lies at 8.47 eV, where that polarisation's ε₁ rises through zero and ε₂, with the free electrons' part, is 1.9.", "Up to 8 eV, the mean ε₂ of the transitions between bands has a local peak of 75 at 0.8 eV. For light polarised along c, the ε₂ of the transitions between bands is already over 1 at 0.3 eV, the lowest energy that is looked at, so no onset is given. A clear window, in which it stays under 1 just above the plasmon, is looked for only where the plasmon lies under 5 eV.", "At 633 nm, by axis, ε is −9.2 + 19i along a, −23 + 18i along b and −23 + 23i along c. Depending on the polarisation, it reflects 64% along a, 79% along b and 77% along c, a contrast of 15 points.", "The absorption of a small sphere of it in water has no strong, clear peak between 0.5 and 5 eV, but rises to 133 μm² per μm³ by 5 eV. The sphere's plasmon needs ε₁ near −3.5 and a small ε₂."]}, "run_times": {"this_property": ["r²SCAN single point with independent-particle optics (10 atoms, 420 k-points, 210-point k-mesh for the optics, 125 bands, k·p interpolation between the k-points): 2.4 min on 4 vCPUs (Intel Xeon)."]}}